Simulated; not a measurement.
{"formula": "Na2Cu(CO3)2", "space_group": "P2_1/c", "property": "lattice thermal conductivity", "of": {"temperature_K": 300}, "method": {"name": "the phonons' Boltzmann equation with three-phonon, four-phonon and isotope scattering but none by spins, and wave-like tunnelling between branches, on forces from r²SCAN", "program": "The DFT code, and phono3py 4.13, with our own scripts for the force constants, the four-phonon rates and the isotopes' scattering", "known_error": "In our test of r²SCAN near 300 K on 7 crystals with such strongly damped phonons, it was typically a factor of 1.4 from the measured value, and mostly too low. None of those was a metal or a magnet, or held hydrogen. Our first tests had four-phonon rates from the quartic constants alone. With this record's method, on r²SCAN's or r²SCAN+rVV10's forces from the DFT code, 68 crystals' conductivities near 300 K lay a median of 12% above their measured values, and missed them by a factor of 1.3 on average. Most of those have no molecular ion."}, "notes": ["The conductivity is a mean over directions, for the perfect lattice as it is at 0 K, whether or not that survives to this temperature.", "The force constants were fitted to the forces in 70 randomly displaced supercells, with Born charges found by perturbation theory with PBEsol+U, on the crystal as relaxed in that, with a U of 7 eV on Cu.", "The forces are those of the ferromagnetic state that was calculated, at 0 K. Heat that the spins carry is left out, and so is their scattering of phonons. That scattering would lower the lattice's part, above all where the spins are disordered. In our test at 300 K, MnF₂, MnO and MnTe, and NiO and Fe₂O₃ with a U, came out at 0.7 to 1.4 times their measured conductivities, but Cr₂O₃ at 3.4 times.", "The strongest bonds set the cubic forces' share, which says little of a loosely held atom.", "The carriers' medians are weighted by the heat that each mode carries, and that of the free path needn't be the product of the other two. These medians follow whichever modes still carry the heat, so more scattering can raise them.", "Branches are counted from the lowest at each wavevector.", "The phonons' mesh has 315 wavevectors, and a listed mode's share of the heat is that of all its equivalent wavevectors together. The modes nearest Γ also stand for the longer waves that the mesh misses, so their shares, and those of the lowest frequencies, depend on the mesh.", "Tunnelling between branches is in the conductivity, and is left out of the shares of the heat and of the medians.", "An element's sites are numbered in the order in which the structure lists them.", "The heat capacity and the diffusivity too are the vibrations' alone.", "Wavevectors q are in the reciprocal axes of the conventional cell.", "The remaining notes are on the crystal's structure and ground state.", "r²SCAN can choose the wrong magnetic order, or give one to a crystal that really has none."], "caution": "Some of these results are doubtful; see the notes after them.", "structure": {"cell": {"a": 5.638, "b": 8.072, "c": 6.148, "beta": 115.17}, "sites": [["Na", "4e", 0.3632, 0.0923, 0.684], ["Cu", "2a", 0, 0, 0], ["C", "4e", 0.1934, 0.7319, 0.8698], ["O", "4e", 0.0214, 0.2227, 0.1196], ["O", "4e", 0.2144, 0.5751, 0.8264], ["O", "4e", 0.3776, 0.6681, 0.4036]], "relaxed_in": "r²SCAN", "starting_structure": "a measured one from the Crystallography Open Database"}, "values": {"conductivity_W_per_m_K": 1.7, "conductivity_by_axis_W_per_m_K": {"a": 1.3, "b": 2.0, "c": 1.8}, "principal_conductivities_W_per_m_K": [1.3, 1.8, 2.0], "isotopically_pure_conductivity_W_per_m_K": 1.7, "conductivity_in_100_nm_grains_W_per_m_K": 1.5, "conductivity_by_axis_within_one_100_nm_grain_W_per_m_K": {"a": 1.1, "b": 1.8, "c": 1.5}, "frequency_below_which_heat_is_carried_in_100_nm_grains_cm-1": {"50%": 58, "90%": 163}, "percent_of_heat_by_the_lowest_three_branches_in_100_nm_grains": 71, "lattice_thermal_diffusivity_mm2_per_s": 0.72, "isochoric_heat_capacity_MJ_per_m3_K": 2.37, "heat_carriers": {"median_free_path_nm": 13, "median_speed_km_per_s": 2.6, "median_lifetime_ps": 4.2, "percent_of_heat_capacity_that_carries_half_the_heat": 0.7}, "frequency_below_which_heat_is_carried_cm-1": {"50%": 50, "90%": 144}, "percent_of_heat_by_frequency_cm-1": {"0 to 25": 9, "25 to 50": 40, "50 to 75": 23, "75 to 100": 9, "100 to 125": 5, "125 to 150": 4, "150 to 175": 2, "175 to 200": 2, "200 to 225": 1, "over 225": 5}, "percent_of_heat_by_branch": {"1": 26, "2": 25, "3": 25, "4": 3, "5": 3, "6": 2, "7 to 66": 16}, "modes_that_carry_the_most_heat": [{"branch": 3, "at": "q = (1/9, 0, 0)", "equivalent_wavevectors": 2, "frequency_cm-1": 33, "speed_km_per_s": 4.4, "lifetime_ps": 16, "percent_of_heat": 3.6}, {"branch": 3, "at": "q = (1/9, 0, −1/7)", "equivalent_wavevectors": 2, "frequency_cm-1": 40, "speed_km_per_s": 4.6, "lifetime_ps": 11, "percent_of_heat": 3.2}, {"branch": 1, "at": "q = (1/9, 1/5, 0)", "equivalent_wavevectors": 4, "frequency_cm-1": 27, "speed_km_per_s": 2.7, "lifetime_ps": 17, "percent_of_heat": 3.0}, {"branch": 1, "at": "q = (1/9, 1/5, −1/7)", "equivalent_wavevectors": 4, "frequency_cm-1": 32, "speed_km_per_s": 2.6, "lifetime_ps": 17, "percent_of_heat": 2.8}, {"branch": 1, "at": "q = (0, 0, 1/7)", "equivalent_wavevectors": 2, "frequency_cm-1": 21, "speed_km_per_s": 2.4, "lifetime_ps": 32, "percent_of_heat": 2.5}, {"branch": 2, "at": "q = (1/9, 0, 0)", "equivalent_wavevectors": 2, "frequency_cm-1": 20, "speed_km_per_s": 2.8, "lifetime_ps": 26, "percent_of_heat": 2.5}, {"branch": 3, "at": "q = (0, 0, 1/7)", "equivalent_wavevectors": 2, "frequency_cm-1": 42, "speed_km_per_s": 4.7, "lifetime_ps": 8.2, "percent_of_heat": 2.5}, {"branch": 3, "at": "q = (0, 1/5, 0)", "equivalent_wavevectors": 2, "frequency_cm-1": 49, "speed_km_per_s": 5.6, "lifetime_ps": 4.6, "percent_of_heat": 2.2}], "heat_capacity_weighted_anharmonic_linewidth_percent_of_frequency": 4.1, "cubic_forces_at_classical_thermal_displacements_percent_of_harmonic": 14, "four_phonon_percent_of_heat_carrying_phonons_scattering": 11, "tunnelling_percent_of_conductivity": 20}, "ground_state": {"method": "r²SCAN", "program": "dft", "energy_above_hull_meV_per_atom": 0, "magnetic_order": "ferromagnetic", "kind_of_order_is_decided_in_this_method": false}, "notes_on_the_results": {"notes": ["The isotopes' scattering is by Tamura's formula, with each atom's density of modes from our own sum over 15,151 wavevectors, in place of phono3py's widths.", "The four-phonon rates are our own sum of the golden rule. Beside the quartic constants, their amplitude has the cubic ones in second order, which cancel much of the quartic term where stiff bonds swing.", "Resonances, which the three-phonon rates already count, are subtracted from the four-phonon ones, and a rate that then falls below zero is set to zero.", "The direction of the lowest principal value lies 5° from a.", "The conductivity would be 12% higher without four-phonon scattering, and unchanged in the relaxation-time approximation.", "Our own correction for the longest sound waves, which phono3py's mesh samples poorly, gives 14% of the conductivity.", "The grains' walls are taken to scatter every phonon. The conductivity in grains includes 0.34 W/(m K) of tunnelling, which was calculated again with the walls' scattering added to the modes' widths. The values by axis within one grain include tunnelling.", "Tunnelling isn't calculated again for the mean values without four-phonon scattering and with one isotope of each element, but is held at 0.34 W/(m K).", "By the fitted force constants, the lowest optical mode at Γ is 88 cm⁻¹, moving the atoms mostly along a, with 68% of its kinetic energy on O (29% on O3 and 26% on O1), 16% on C and 16% on Na; and the lowest mode of the waves that double the cell, at q = (0, 1/2, 0), is 53 cm⁻¹, moving the atoms mostly along a, with 48% of its kinetic energy on O (19% on O3 and 16% on O1), 23% on Cu, 18% on Na and 11% on C. A mode can be low because its atoms are heavy, so these shares needn't show which atom is held most loosely.", "At 300 K its phonons are strongly damped. Heat then also shifts their frequencies, which is left out, and can change the value by a third or more.", "A separate calculation of its harmonic spectrum, by frozen waves, found no imaginary mode at its own wavevectors.", "The remaining notes are on the crystal's structure and ground state.", "The magnetic order is undecided, since the lowest states are too close to rank with confidence.", "The gap depends on the order: in r²SCAN and on the same k-points, another state, with opposed spins and no net moment, has a gap that is 0.09 eV wider.", "Without a U, the gap in r²SCAN of a compound with moments on an open d shell can be several times too narrow."]}, "run_times": {"this_property": ["Drawing of randomly displaced supercells: 2 s on 4 vCPUs (AMD EPYC).", "r²SCAN single point, 74 runs (spin-polarised): from 12 s (66 atoms, 6 k-points) to 93 s (110 atoms, 18 k-points) on 16 vCPUs (AMD EPYC), summing to 38 min.", "PBEsol+U single point, 4 runs (22 atoms, spin-polarised): from 10 s (24 k-points, light settings) to 15 s (40 k-points) on 4 vCPUs (AMD EPYC), summing to 50 s.", "PBEsol+U single point (22 atoms, 168 k-points, spin-polarised): 15 s on 16 vCPUs (AMD EPYC).", "PBEsol+U search for the lowest filling of the orbitals, 2 runs (22 atoms, 12 k-points, spin-polarised, light settings): 10 to 43 s each on 4 vCPUs (AMD EPYC).", "PBEsol+U relaxation (22 atoms, 40 k-points, spin-polarised, 7 steps): 18 s on 16 vCPUs (AMD EPYC).", "PBEsol+U single point with band energies, 2 runs (22 atoms, 168 k-points, spin-polarised): 9 s (bands at 15 k-points) and 23 s (bands at 97 k-points) on 16 vCPUs (AMD EPYC).", "PBEsol+U DFPT permittivity and Born charges with their ground state (22 atoms, 60 k-points, further k-points of its own for the field's response, spin-polarised): 38 s on 16 vCPUs (AMD EPYC).", "phono3py and our own script, phonon Boltzmann transport with three-phonon scattering and randomly sampled four-phonon processes, after a fit of force constants to given forces (22 atoms, 315 three-phonon q-points): 14 min on 16 vCPUs (AMD EPYC).", "Together these used 14 vCPU-hours."]}}